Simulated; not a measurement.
{"formula": "CoPdGe2", "space_group": "Pmc2_1", "property": "plasma frequency and Fermi velocity", "method": {"name": "r²SCAN", "program": "The DFT code and BoltzTraP2 26.3.1", "known_error": "In our tests on 28 metals, its plasma frequencies missed the measured ones by 13% in the median and were mostly too high, most of all in the magnets Fe and FeSn, at 1.7 and 2.6 times the measured."}, "notes": ["BoltzTraP2 interpolated the bands from 1008 irreducible k-points. The sums over the Fermi surface are at 300 K, without spin–orbit coupling. The plasma frequency is Drude's, unscreened. All electrons are taken to have one mean free path λ, which isn't calculated. Correlations that make electrons heavier are left out.", "These are the figures of the magnetic order that is given, and can change much with that order.", "The remaining notes are on the crystal's structure and ground state.", "r²SCAN puts the magnetic metals Cr, Fe and Co too low in energy beside many of their compounds, so one that has been made can seem unstable, most of all where that element is among its competing phases."], "caution": "The crystal's structure or ground state is in some doubt; see the notes after the results.", "values": {"plasma_frequency_eV": 2.27, "rms_fermi_velocity_1e5_m_per_s": 4.66, "resistivity_times_mean_free_path_1e-16_ohm_m2": 48.6, "lowest_plasma_frequency_eV": 1.67, "highest_plasma_frequency_eV": 3.13, "resistivity_times_mean_free_path_along_best_axis_1e-16_ohm_m2": 27.5, "resistivity_times_mean_free_path_along_worst_axis_1e-16_ohm_m2": 82.5}, "structure": {"cell": {"a": 3.47, "b": 6.158, "c": 5.435}, "sites": [["Co", "2a", 0, 0.0458, 0], ["Pd", "2b", 0.5, 0.4374, 0.0036], ["Ge", "2a", 0, 0.3075, 0.3179], ["Ge", "2b", 0.5, 0.1456, 0.6974]], "relaxed_in": "r²SCAN", "starting_structure": "a calculated one, made by putting other elements into a structure from the Materials Project or the Crystallography Open Database and relaxing it with the learned potential PET-OMat"}, "ground_state": {"method": "r²SCAN", "program": "dft", "energy_above_hull_meV_per_atom": 10, "magnetic_order": "antiferromagnetic"}, "notes_on_the_results": {"notes": ["The plasma frequency is 3.13 eV along a, 1.70 along c and 1.67 along b, with a root mean square of 2.27. On their own k-mesh, these sums have 0.13 states per eV and atom at the Fermi level.", "The resistivity times λ is 27.5 × 10⁻¹⁶ Ω m² along a, 75.5 along b and 82.5 along c, with a harmonic mean of 48.6.", "The remaining notes are on the crystal's structure and ground state.", "DFT often gives a metal weak moments that the real one lacks, so this one's may not be real."]}, "run_times": {"this_property": ["r²SCAN single point with band energies, 9 runs (16 atoms, 420 k-points, spin-polarised): from 69 s (bands at 72 k-points) to 2.7 min (bands at 320 k-points) on 16 vCPUs (AMD EPYC), summing to 20 min.", "BoltzTraP2, band interpolation and Boltzmann transport, 4 runs (16 atoms, 16 bands): from 4 s (72 irreducible k-points) to 12 s (1,008 irreducible k-points) on 4 vCPUs (AMD EPYC), summing to 27 s.", "Together these used 5.2 vCPU-hours."]}}